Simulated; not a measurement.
{"formula": "BaTi4O9", "space_group": "Pmmn", "property": "relaxed structure and ground state", "method": {"name": "PBE", "program": "dft", "in_general": "The crystal is relaxed with density functional theory in a plane-wave PAW code, using PBE, a GGA functional, with spin. DFT starts from a learned potential's guess (PET-MAD or PET-OMat) where that lies near the starting structure, and from the starting structure too where the guess goes far. A few collinear magnetic orders are tried wherever a moment survives, and the relaxation keeps the starting symmetry unless such an order lowers it. All this is at 0 K, for perfectly ordered crystals, without zero-point energy, spin–orbit coupling, a Hubbard U or long-range dispersion forces."}, "values": {"volume_Å3_per_atom": 12.76, "density_g_per_cm3": 4.4, "formation_energy_eV_per_atom": -3.083, "band_gap_eV": 2.8, "least_direct_gap_eV": 3.01, "magnetic_order": "none"}, "structure": {"origin_choice": 2, "cell": {"a": 3.806, "b": 14.686, "c": 6.392}, "sites": [["Ba", "2a", 0.25, 0.25, 0.2189], ["Ti", "4e", 0.25, 0.5388, 0.6952], ["Ti", "4e", 0.25, 0.6282, 0.247], ["O", "2b", 0.25, 0.75, 0.164], ["O", "4e", 0.25, 0.0108, 0.347], ["O", "4e", 0.25, 0.0987, 0.7604], ["O", "4e", 0.25, 0.5972, 0.9356], ["O", "4e", 0.25, 0.6511, 0.5414]], "relaxed_in": "PBE", "starting_structure": "a calculated one from the Materials Project", "before_relaxation": {"space_group": "Pmmn", "origin_choice": 2, "cell": {"a": 3.797, "b": 14.599, "c": 6.331}, "sites": [["Ba", "2a", 0.25, 0.25, 0.2123], ["Ti", "4e", 0.25, 0.5378, 0.6934], ["Ti", "4e", 0.25, 0.628, 0.2461], ["O", "2b", 0.25, 0.75, 0.1608], ["O", "4e", 0.25, 0.0104, 0.3493], ["O", "4e", 0.25, 0.0991, 0.7593], ["O", "4e", 0.25, 0.5957, 0.9381], ["O", "4e", 0.25, 0.6509, 0.5425]]}}, "notes_on_the_results": {"notes": ["Relaxed BaTi₄O₉: space group Pmmn, 28 atoms in the primitive cell, 12.76 Å³ per atom, 4.40 g/cm³", "Neighbours: Ba has 10 O (4 at 2.84 and 6 at 3.10 Å) [4 more O at 3.61 to 3.68 Å]. Ti1 has 6 O (5 at 1.76 to 2.06 and 1 at 2.34 Å) [TiO₆ octahedron, uneven bonds, angles 77 to 107°]. Ti2 has 6 O at 1.87 to 2.14 Å [TiO₆ octahedron, uneven bonds, angles 78 to 102°]. O1 has 2 Ti at 1.87 Å (147° apart) and 2 Ba at 3.10 Å. O2 has 4 Ti (2 at 1.97, 1 at 2.14 and 1 at 2.34 Å). O3 has 3 Ti (2 at 1.95 and 1 at 2.06 Å). O4 has 2 Ti at 1.76 and 2.04 Å (164° apart) and 2 Ba at 3.10 Å. O5 has 2 Ti at 1.91 and 1.92 Å (111° apart) and 2 Ba at 2.84 Å. The shortest Ti–Ti distance is 3.13 Å, Ba–Ti 3.68 Å and Ba–Ba 3.81 Å.", "Formation energy: −3.083 eV per atom, from bcc Ba (space group Im-3m), hcp Ti (space group P6_3/mmc) and O₂ molecules.", "Magnetism: no moments survive from a start with parallel spins.", "Band gap (PBE): 2.80 eV, indirect, from the zone-boundary point k = (0.5, 0.5, 0.5) to Γ. The least direct gap is 3.01 eV, at Γ. Here k is in the reciprocal axes of the conventional cell."]}, "run_times": {"this_calculation": ["PBE single point, 2 runs (28 atoms): 14 s (24 k-points, spin-polarised) and 22 s (112 k-points) on 4 vCPUs (AMD EPYC).", "PBE relaxation (28 atoms, 24 k-points, 8 steps): 21 s on 4 vCPUs (AMD EPYC).", "PBE single point with band energies (28 atoms, 24 k-points, bands at 57 k-points): 9 s on 16 vCPUs (AMD EPYC).", "PBE single point with band energies (28 atoms, 24 k-points, bands at 22 k-points): 12 s on 4 vCPUs (AMD EPYC).", "Together these used 7.0 vCPU-minutes."]}}